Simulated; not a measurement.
{"formula": "HfIrPtCu", "space_group": "Pmmm", "property": "relaxed structure and formation energy", "method": {"name": "r²SCAN", "program": "our DFT code", "known_error": "On alloys and other crystals with few anions or none in our tests, it missed measured formation enthalpies by 0.05 eV per atom and volumes by 1.5% on average. Its competing phases and elements may have used any of our builds. Put on one zero, their energies agreed within 0.13 meV per atom in nine of ten, but about one magnetic run in fifty ended in another state."}, "notes": ["A learned potential took the relaxation's first steps, and DFT finished it. No distortion of lower symmetry was looked for, except any that an order of spins or orbitals brings, so the crystal may be unstable against one.", "The values with spin–orbit coupling rest on a further run, with no atom moved. All the others leave it out. In our tests on six compounds, our DFT code and VASP differed by 0.01 eV per atom on average in the coupling's effect on the formation energy.", "The hull is built from a list of measured and predicted phases of these elements, in the same method. Most of those were relaxed by a learned potential and then loosely by DFT, which in a few left the potential's cell as it was.", "In our tests the cohesive energies of 22 transition metals missed by 0.4 eV per atom on average, and a compound carries its elements' errors in proportion.", "The states at the Fermi level are averaged over about 0.1 eV.", "The formation energy is relative to hcp Hf, fcc Ir, fcc Pt and fcc Cu.", "Our list of phases has no other structure of this formula, so none was compared."], "values": {"formation_energy_eV_per_atom": -0.799, "energy_above_hull_meV_per_atom": 9, "cohesive_energy_eV_per_atom": 6.56, "band_gap_eV": 0.0, "states_at_fermi_level_per_eV_per_atom": 0.18, "unenhanced_sommerfeld_coefficient_mJ_per_K2_per_mol_of_atoms": 0.43, "density_g_per_cm3": 17.29, "volume_Å3_per_atom": 15.11, "magnetic_order": "none", "formation_energy_with_spin_orbit_eV_per_atom": -0.787, "band_gap_with_spin_orbit_eV": 0.0, "states_at_fermi_level_with_spin_orbit_per_eV_per_atom": 0.18, "dimensions_of_bonding": 3, "is_polar": false, "nearest_neighbours_Å": {"Hf–Ir": 2.72, "Pt–Cu": 2.72}, "neighbours": {"Hf": "4 Ir at 2.72 Å, 4 Pt at 2.77 Å and 4 Cu at 2.86 Å [cuboctahedron]", "Ir": "4 Hf at 2.72 Å, 4 Cu at 2.77 Å and 4 Pt at 2.86 Å [cuboctahedron]", "Pt": "4 Cu at 2.72 Å, 4 Hf at 2.77 Å and 4 Ir at 2.86 Å [cuboctahedron]", "Cu": "4 Pt at 2.72 Å, 4 Ir at 2.77 Å and 4 Hf at 2.86 Å [cuboctahedron]"}, "shortest_distances_of_other_pairs_Å": {"Hf–Hf": 3.71, "Ir–Ir": 3.71, "Pt–Pt": 3.71, "Cu–Cu": 3.71}, "lowest_mixture_of_other_formulas": [{"formula": "HfPt2Cu", "space_group": "I4/mmm", "share_of_atoms": 0.5, "formation_energy_eV_per_atom": -0.923, "structure_is_from": "OQMD"}, {"formula": "HfIr2", "space_group": "I4_1/amd", "share_of_atoms": 0.375, "formation_energy_eV_per_atom": -0.923, "structure_is_from": "OQMD"}, {"formula": "Cu", "share_of_atoms": 0.125}], "energy_above_that_mixture_meV_per_atom": 9}, "structure": {"cell": {"a": 3.709, "b": 3.972, "c": 4.103}, "sites": [["Hf", "1a", 0, 0, 0], ["Ir", "1f", 0.5, 0.5, 0], ["Pt", "1d", 0.5, 0, 0.5], ["Cu", "1g", 0, 0.5, 0.5]], "relaxed_in": "r²SCAN", "before_relaxation": {"source": "a calculated one from the Alexandria database", "space_group": "Pmmm", "cell": {"a": 3.743, "b": 3.999, "c": 4.128}, "sites": [["Hf", "1a", 0, 0, 0], ["Ir", "1f", 0.5, 0.5, 0], ["Pt", "1d", 0.5, 0, 0.5], ["Cu", "1g", 0, 0.5, 0.5]]}}, "notes_on_the_results": {"notes": ["No lower state came from starting with parallel spins.", "Its electrons could fill whole bands, but these overlap the next by at least 1.51 eV."]}, "run_times": {"relaxation_and_ground_state": ["The learned potential PET-MAD, first guess at the structure, which DFT may not use (4 atoms): 16 s on 4 vCPUs (AMD EPYC).", "Our DFT code, r²SCAN single point, 4 runs (4 atoms): from 8 s (150 k-points, spin-polarised) to 12 s (504 k-points, spin-polarised, light settings) on 4 vCPUs (AMD EPYC), summing to 37 s.", "Our DFT code, r²SCAN relaxation (4 atoms, 640 k-points, 5 steps): 15 s on 4 vCPUs (AMD EPYC).", "Our DFT code, r²SCAN relaxation (4 atoms, 3,432 k-points, 5 steps): 25 s on 16 vCPUs (AMD EPYC).", "Our DFT code, r²SCAN single point with band energies (4 atoms, 686 k-points, bands at 560 k-points): 20 s on 4 vCPUs (AMD EPYC).", "Our DFT code, r²SCAN single point with density of states (4 atoms, 2,304 k-points): 21 s on 4 vCPUs (AMD EPYC).", "Our DFT code, r²SCAN+SOC single point with density of states (4 atoms, 2,304 k-points): 23 s on 16 vCPUs (AMD EPYC).", "Together these used 20 vCPU-minutes."]}}